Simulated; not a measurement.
{"formula": "Nb2RhPt", "space_group": "I4/mmm", "property": "surface energy and work function", "of": {"face": "(1 0 1)", "termination": "half a plane of Rh, with Nb at 0.89 Å beneath it as cut"}, "method": {"name": "r²SCAN on a slab", "program": "dft", "known_error": "In our r²SCAN tests, work functions were 0.2 eV too low on average and up to 0.7 (37 faces of 16 crystals), and five elements' mean surface energies within 21% of measurement; compounds' are untested."}, "notes": ["The surface stress is rough: in our test on one face of a metal, it went from 0.8 to 1.9 N/m with the mesh and the thickness.", "The cut leaves half of one plane on each side, and a face that ends in a whole plane can have very different values.", "The cut breaks 22.5 Nb–Rh (2.82 Å), 11.2 Nb–Nb (2.82 Å), 11.2 Nb–Pt (2.82 Å) and 11.2 Rh–Pt (2.82 Å) bonds per nm², for the two new faces together.", "The slab is bare and stoichiometric. A learned potential (PET-OMat) chose its cut and starting positions, from which r²SCAN relaxed it. A reconstruction may have been missed, and no other thickness was tried.", "The values leave out spin–orbit coupling."], "values": {"surface_energy_J_per_m2": 2.72, "work_function_eV": 3.99, "tensile_surface_stress_averaged_over_directions_N_per_m": 1.5, "outer_atoms_move_out_from_slab_middle_A": {"Rh": -0.22}}, "structure": {"cell": {"a": 3.987, "c": 7.99}, "sites": [["Nb", "4d", 0, 0.5, 0.25], ["Rh", "2a", 0, 0, 0], ["Pt", "2b", 0, 0, 0.5]], "relaxed_in": "r²SCAN", "starting_structure": "a calculated one from the Alexandria database", "slab": {"atoms": 32, "thickness_A": 14.3, "surface_cell": {"a": 4.89, "b": 7.46, "gamma": 102.7}}}, "ground_state": {"method": "r²SCAN", "program": "dft", "energy_above_hull_meV_per_atom": 0, "magnetic_order": "none"}, "notes_on_the_results": {"notes": ["Another cut of this face gives 2.71 J/m², as the mean of its two sides."]}, "run_times": {"this_property": ["The learned potential PET-OMat, first guess at the structure, which DFT may not use (4 atoms): 12 s on 4 vCPUs (Intel Xeon).", "The learned potential PET-OMat, screening and relaxations of candidate slabs, 3 runs (at most 112 atoms): from 27 s (1 face) to 85 s (13 faces) on 16 vCPUs (Intel Xeon), summing to 2.4 min.", "r²SCAN relaxation in a fixed cell, 5 runs (cell with vacuum): from 13 s (16 atoms, 100 k-points, 4 steps) to 58 s (32 atoms, 40 k-points, 5 steps) on 16 vCPUs (AMD EPYC), summing to 2.6 min.", "r²SCAN single point, 6 runs: from 17 s (8 atoms, 1,700 k-points) to 54 s (32 atoms, 96 k-points, cell with vacuum) on 16 vCPUs, summing to 3.5 min.", "r²SCAN single point, 4 runs: from 41 s (4 atoms, 3,724 k-points) to 2.5 min (4 atoms, 3,480 k-points) on 4 vCPUs (Intel Xeon), summing to 5.8 min.", "Together these used 2.7 vCPU-hours.", "These runs were for 5 cuts of its faces together."]}}